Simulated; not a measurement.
{"formula": "Mn3OF5", "space_group": "P-1", "property": "relaxed structure and formation energy", "method": {"name": "r²SCAN+U (U = 1.7 eV on Mn)", "program": "dft", "known_error": "On oxides and halides with a U in our tests, it missed measured formation enthalpies by 0.03 eV per atom and volumes by 1% on average. Its competing phases and elements may have used any of our builds. Put on one zero, their energies agreed within 0.13 meV per atom in nine of ten, but about one magnetic run in fifty ended in another state."}, "notes": ["A learned potential took the relaxation's first steps, and DFT finished it. No distortion of lower symmetry was looked for, except any that an order of spins or orbitals brings, so the crystal may be unstable against one.", "The hull is built from a list of measured and predicted phases of these elements, in the same method. Most of those were relaxed by a learned potential and then loosely by DFT, which in a few left the potential's cell as it was.", "The energies of the metals with a U, and of O₂, F₂ and Cl₂, each have a shift that is fitted to measured formation enthalpies.", "In our tests on fluorides of Cr and Co, the method favoured the metal's higher valence by about 0.2 eV per metal atom, which bears on the energy above the hull.", "The states at the Fermi level are averaged over about 0.1 eV.", "A label such as Mn1 counts that element's sites, in the structure's order.", "The formation energy is relative to Mn's fitted energy, O₂'s fitted energy and F₂'s fitted energy.", "The relaxed crystal is itself among the listed phases, one from the Materials Project.", "r²SCAN+U can choose the wrong magnetic order, or give one to a crystal that really has none."], "caution": "Some of these results are doubtful; see the notes after them.", "structure": {"cell": {"a": 5.747, "b": 5.795, "c": 7.594, "alpha": 72.64, "beta": 72.52, "gamma": 70.72}, "sites": [["Mn", "1a", 0, 0, 0], ["Mn", "1b", 0, 0, 0.5], ["Mn", "2i", 0.3242, 0.3201, 0.1747], ["Mn", "2i", 0.3721, 0.3014, 0.6598], ["O", "2i", 0.3267, 0.9855, 0.3428], ["F", "2i", 0.0616, 0.6168, 0.6627], ["F", "2i", 0.1076, 0.0905, 0.6972], ["F", "2i", 0.2459, 0.2236, 0.9588], ["F", "2i", 0.2995, 0.6807, 0.0053], ["F", "2i", 0.4289, 0.438, 0.3651]], "relaxed_in": "r²SCAN+U (U = 1.7 eV on Mn)", "before_relaxation": {"source": "a calculated one from the Alexandria database", "space_group": "P-1", "cell": {"a": 5.844, "b": 5.875, "c": 7.717, "alpha": 72.41, "beta": 72.24, "gamma": 70.77}, "sites": [["Mn", "1a", 0, 0, 0], ["Mn", "1b", 0, 0, 0.5], ["Mn", "2i", 0.3249, 0.3207, 0.1747], ["Mn", "2i", 0.3708, 0.3027, 0.661], ["O", "2i", 0.3276, 0.9842, 0.3415], ["F", "2i", 0.0587, 0.6202, 0.6616], ["F", "2i", 0.1099, 0.0909, 0.6983], ["F", "2i", 0.243, 0.2259, 0.9592], ["F", "2i", 0.3017, 0.6825, 0.0056], ["F", "2i", 0.4306, 0.4361, 0.3662]]}}, "values": {"formation_energy_eV_per_atom": -2.728, "energy_above_hull_meV_per_atom": 39, "band_gap_eV": 0.0, "states_at_fermi_level_per_eV_per_atom": 0.15, "unenhanced_sommerfeld_coefficient_mJ_per_K2_per_mol_of_atoms": 0.36, "density_g_per_cm3": 4.12, "volume_Å3_per_atom": 12.34, "magnetic_order": "ferromagnetic", "kind_of_order_is_decided_in_this_method": false, "net_moment_μB_per_formula_unit": 14.0, "dimensions_of_bonding": 3, "is_polar": false, "nearest_neighbours_Å": {"Mn–O": 1.89, "Mn–F": 2.03}, "neighbours": {"Mn1": "6 F (2 at 2.07, 2 at 2.12 and 2 at 2.14 Å) [MnF₆ octahedron, angles 80 to 100°]", "Mn2": "2 O at 1.89 Å and 4 F (2 at 2.03 and 2 at 2.17 Å) [MnO₂F₄ octahedron, uneven bonds, angles 80 to 100°]", "Mn3 and Mn4": "1 O at 1.96 to 1.98 Å and 5 F at 2.07 to 2.18 Å [MnOF₅ octahedron, angles 73 to 110°]", "O": "3 Mn (1 at 1.89, 1 at 1.96 and 1 at 1.98 Å)", "F1": "3 Mn (1 at 2.09, 1 at 2.16 and 1 at 2.17 Å)", "F2, F3, F4 and F5": "3 Mn at 2.03 to 2.18 Å"}, "shortest_distances_of_other_pairs_Å": {"Mn–Mn": 3.13}, "lowest_mixture_of_other_formulas": [{"formula": "MnF2", "space_group": "P4_2/mnm", "share_of_atoms": 0.833, "formation_energy_eV_per_atom": -2.953, "structure_is_from": "the Materials Project"}, {"formula": "MnO2", "space_group": "P4_2/mnm", "share_of_atoms": 0.167, "formation_energy_eV_per_atom": -1.836, "structure_is_from": "the Materials Project"}], "energy_above_that_mixture_meV_per_atom": 39}, "notes_on_the_results": {"notes": ["Through its 6 F, Mn1 shares edges with 2 Mn, and corners with 8 Mn (Mn–F–Mn 122 to 131°). Through its 2 O and 4 F, Mn2 shares edges with 2 Mn, and corners with 8 Mn (Mn–O/F–Mn 128 to 134°). Through their 1 O and 5 F, Mn3 and Mn4 each share edges with 2 Mn, and corners with 8 Mn (Mn–O/F–Mn 122 to 135°).", "Another structure of this formula, one from the Materials Project in space group C2/m, lies 17 meV per atom below the crystal. That structure has a formation energy of −2.746 eV per atom and 12.5 Å³ per atom, and is listed with 18 atoms in its primitive cell. On its own mesh of k-points, that structure's gap is 1.2 eV in r²SCAN+U (a full calculation may find another magnetic order, and a gap that differs by about 1 eV).", "The magnetic order is undecided, since the lowest states are too close to rank with confidence.", "Occupations of the d shells' natural orbitals, out of 1 for each spin, with U = 1.7 eV on Mn: Mn1, majority 1.00 × 3, 0.99, 0.98 and minority 0.07 × 2, 0.02 × 3; Mn2, majority 1.00, 0.99 × 2, 0.98, 0.55 and minority 0.20, 0.09 × 2, 0.06, 0.03; Mn3, majority 1.00 × 2, 0.99 × 2, 0.85 and minority 0.11, 0.07, 0.04, 0.03, 0.02; Mn4, majority 1.00 × 2, 0.99 × 2, 0.87 and minority 0.11, 0.07, 0.04, 0.03, 0.02.", "The electrons with a U may settle in several states, and this is the lowest that a search found in this cell.", "It has no gap, as the valence and conduction bands overlap, by at least 0.50 eV.", "The crystal comes out as a metal with its U, which suits insulators: a U favours moments, and an order of charges or orbitals that would open a gap can be missed."]}, "run_times": {"relaxation_and_ground_state": ["The learned potential PET-OMat, first guess at the structure, which DFT may not use (18 atoms): 17 s on 4 vCPUs (AMD EPYC).", "r²SCAN+U single point, 54 runs (spin-polarised): from 7 s (18 atoms, 90 k-points, light settings) to 3.1 min (18 atoms, 432 k-points) on 16 vCPUs, summing to 31 min.", "r²SCAN+U single point, 2 runs (18 atoms, 36 k-points, spin-polarised, light settings): 16 to 19 s each on 4 vCPUs (Intel Xeon).", "r²SCAN+U search for the lowest filling of the orbitals, 2 runs (18 atoms, 12 k-points, spin-polarised, light settings): 15 to 57 s each on 4 vCPUs (Intel Xeon).", "r²SCAN+U relaxation, 3 runs (spin-polarised): from 53 s (18 atoms, 192 k-points, 6 steps) to 4.5 min (18 atoms, 192 k-points, 16 steps) on 16 vCPUs (Intel Xeon), summing to 7.6 min.", "r²SCAN+U single point with band energies, 5 runs (18 atoms, 432 k-points, spin-polarised): from 33 s (bands at 8 k-points) to 87 s (bands at 242 k-points) on 16 vCPUs, summing to 5.2 min.", "Together these used 12 vCPU-hours."]}}